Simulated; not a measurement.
{"formula": "VMoN2", "space_group": "P6_3/mmc", "property": "electric field gradients and quadrupole couplings", "method": {"name": "r²SCAN", "program": "dft", "known_error": "In our tests on 74 crystals, none a known magnet or with a U, 83 quadrupole couplings lay typically 10% from the measured ones, but small ones can be far off, and in four salts with nearly degenerate d orbitals Fe's Mössbauer splittings were mostly 1.6 to 3 times too large."}, "notes": ["The gradients are for atoms at rest. Vzz is the tensor's principal value of largest size. A coupling is the size of eQVzz/h, for the isotope's tabulated quadrupole moment Q (Stone, IAEA, INDC(NDS)-0833, 2021).", "The gradients are those of the magnetic state, whose order, uneven filling of the orbitals or slight distortion can give a site a gradient or an asymmetry that the structure's symmetry forbids. Where it makes a site's atoms differ, the largest is given. An NQR line leaves out the hyperfine field of that order, which would split it.", "The remaining notes are on the crystal's structure and ground state.", "r²SCAN can give a metal moments that are too large, or that the real one lacks, and can choose the wrong order."], "caution": "Some of these results are doubtful; see the notes after them.", "values": {"sites": {"V": {"Vzz_1e21_V_per_m2": -1.49, "asymmetry": 0.4, "Vzz_axis": "at 64° to its shortest bond (to N)", "isotope": "51V", "quadrupole_coupling_size_MHz": 1.87, "highest_NQR_line_MHz": 0.394}, "Mo": {"Vzz_1e21_V_per_m2": -0.32, "asymmetry": 0.89, "isotope": "95Mo", "quadrupole_coupling_size_MHz": 0.169, "highest_NQR_line_MHz": 0.046}, "N": {"Vzz_1e21_V_per_m2": 0.15, "asymmetry": 0.56, "isotope": "14N", "quadrupole_coupling_size_MHz": 0.076, "highest_NQR_line_MHz": 0.067}}}, "structure": {"cell": {"a": 2.845, "c": 10.847}, "sites": [["V", "2a", 0, 0, 0], ["Mo", "2b", 0, 0, 0.25], ["N", "4f", "1/3", "2/3", 0.1238]], "relaxed_in": "r²SCAN", "starting_structure": "a guess, made by putting other elements into another crystal's structure, and relaxing or resizing it with learned potentials"}, "ground_state": {"method": "r²SCAN", "program": "dft", "energy_above_hull_meV_per_atom": 38, "magnetic_order": "antiferromagnetic"}, "notes_on_the_results": {"notes": ["At V, a coarser mesh of k-points changes the gradient by 7%.", "By Löwdin's projections, V's d orbitals hold 3.76 electrons, and dxy + dx²−y² − (dxz + dyz)/2 − dz² is +0.03, with z along the axis of Vzz. These counts move charge from anions to cations, so they compare only between sites with like neighbours, and to about 0.03 electron. A positive imbalance makes Vzz more positive, but uneven p orbitals, which aren't counted, often outweigh it.", "At Mo and N, a coarser mesh of k-points may change the gradient by up to a quarter, or by 0.04 × 10²¹ V/m² where it is small.", "Where the asymmetry is near 1, Vzz's sign and axis say little.", "The remaining notes are on the crystal's structure and ground state.", "In its magnetic order, a distortion shifts atoms by up to 0.01 Å, which is averaged out in the structure that is given."]}, "run_times": {"this_property": ["r²SCAN single point with electric field gradients, 2 runs (16 atoms, spin-polarised): 22 s (540 k-points) and 40 s (1,152 k-points) on 16 vCPUs (AMD EPYC).", "r²SCAN single point (16 atoms, 900 k-points, spin-polarised): 50 s on 16 vCPUs (AMD EPYC).", "Together these used 30 vCPU-minutes."]}}